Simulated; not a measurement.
{"formula": "Ca3GeO", "space_group": "Pnma", "property": "Bader charges", "method": {"name": "r²SCAN, with Bader's analysis of the density", "program": "our DFT code", "known_error": "In our tests on over 100 crystals, our DFT code's and VASP's mean charges of an element differed by 0.01 e in the median, and by about 0.3 e at most, in perchlorates, where our DFT code's match a calculation with all the electrons."}, "notes": ["A Bader charge is not an oxidation state: in a salt it's usually smaller, and in an alloy it also counts how the atoms share the space.", "Our own script averages the atoms' charges, and gives any maximum of the density on a bond between two like atoms of a non-metal or metalloid to those atoms."], "caution": "The crystal's structure or ground state is in some doubt; see the notes after the results.", "structure": {"cell": {"a": 6.649, "b": 9.413, "c": 6.669}, "sites": [["Ca", "4c", 0.002, 0.25, 0.0384], ["Ca", "8d", 0.2353, 0.0195, 0.7352], ["Ge", "4c", 0.4934, 0.25, -0.0011], ["O", "4a", 0, 0, 0]], "relaxed_in": "r²SCAN", "starting_structure": "a measured one from the Crystallography Open Database"}, "values": {"mean_charges_e": {"Ca": 1.37, "Ge": -2.54, "O": -1.56}, "mean_basin_volumes_Å3": {"Ca": 14.2, "Ge": 46.4, "O": 15.4}}, "ground_state": {"method": "r²SCAN", "program": "our DFT code", "energy_above_hull_meV_per_atom": 0, "magnetic_order": "none"}, "notes_on_the_results": {"notes": ["The remaining notes are on the crystal's structure and ground state.", "In r²SCAN, a gap as narrow as this crystal's is often half the real one, or less."]}, "run_times": {"this_property": ["Our DFT code, r²SCAN single point with Bader charges (20 atoms, 96 k-points): 14 s on 4 vCPUs (AMD EPYC)."]}}